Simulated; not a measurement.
{"formula": "Ga3AlN4", "space_group": "Cm", "property": "large polarons", "method": {"name": "r²SCAN, by Fröhlich's model and Feynman's solution of it, from the band masses, the Born charges and the vibrations at Γ", "program": "dft", "known_error": "In our tests on six simple semiconductors and halides, the electrons' coupling lay within 20% of the value that follows from measurements in five (listed by Devreese, arXiv:cond-mat/0004497) and was half of it in CuCl (whose measured phonon we took from memory), and holes, edges of d or f bands and compounds of Pb, Bi or Po weren't tested."}, "notes": ["Masses are in electron masses, at the polar phonons' energy from each band edge, and α is the Fröhlich coupling. The model leaves out short-range forces, which can trap a carrier whatever its α.", "The remaining notes are on the crystal's structure and ground state.", "The gap in r²SCAN is typically 20 to 30% too narrow, by our tests."], "values": {"electron_frohlich_coupling": 0.515, "electron_polaron_binding_meV": 50, "electron_polaron_mass_m_e": 0.25, "hole_frohlich_coupling": 1.37, "hole_polaron_binding_meV": 134, "hole_polaron_mass_m_e": 2.3, "mean_longitudinal_polar_phonon_meV": 96}, "structure": {"cell": {"a": 11.647, "b": 3.164, "c": 5.477, "beta": 118.05}, "sites": [["Ga", "2a", 0, 0, 0], ["Ga", "2a", 0.2487, 0, 0.5817], ["Ga", "2a", 0.498, 0, 0.4964], ["Al", "2a", 0.7482, 0, 0.0808], ["N", "2a", 0.1908, 0, 0.1837], ["N", "2a", 0.4379, 0, 0.7712], ["N", "2a", 0.6879, 0, 0.6937], ["N", "2a", 0.9332, 0, 0.2651]], "relaxed_in": "r²SCAN", "starting_structure": "an ordered model of a disordered alloy, made by putting other elements into a structure from the Materials Project or the Crystallography Open Database and relaxing it with the learned potential PET-OMat"}, "ground_state": {"method": "r²SCAN", "program": "dft", "energy_above_hull_meV_per_atom": 4, "magnetic_order": "none"}, "notes_on_the_results": {"notes": ["ε∞ is 5.07 and ε₀ is 9.40, and 1/ε∞ − 1/ε₀, as a mean over directions, is 0.0908. The longitudinal polar modes that screen most lie at about 98 meV.", "Electrons, at Γ: the conductivity mass is 0.22, and α uses ⟨√m⟩² = 0.22. Summed over the polar modes, α is 0.51, and with a mean phonon of 96 meV the length √(ħ/2mω) is 13.3 Å. The polaron is bound by 49.5 meV, and its mass is 0.25.", "Holes, at Γ: the conductivity mass is 1.8, and α uses ⟨√m⟩² = 1.6, over 3 bands. Summed over the polar modes, α is 1.37, and with a mean phonon of 96 meV the length √(ħ/2mω) is 5.0 Å. That is only a few atomic spacings, so the model's values are rough. The polaron is bound by 134 meV, and its mass is 2.3. By direction and band, the masses run from about 0.19 to 2.6 or more, so one mass stands for them only roughly."]}, "run_times": {"this_property": ["r²SCAN DFPT Γ-point phonons, permittivity and Born charges with their ground state (8 atoms, 200 k-points, further k-points of its own for the field's response): 19 s on 16 vCPUs (AMD EPYC).", "r²SCAN single point with band energies (8 atoms, 120 k-points, bands at 105 k-points): 6 s on 4 vCPUs (AMD EPYC).", "Together these used 5.5 vCPU-minutes."]}}